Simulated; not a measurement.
{"formula": "Sr2GaSbO6", "space_group": "I4/m", "property": "spin–orbit splittings at the band edges", "method": {"name": "r²SCAN with spin–orbit coupling", "program": "dft", "known_error": "In our tests on 11 semiconductors with no atom heavier than tellurium, r²SCAN's split-off energies were typically 5% under the measured ones (in Carrier and Wei, arXiv:cond-mat/0403409), while its gaps are usually too narrow, and its spin splittings have had only one test against measurement (Sakano et al., arXiv:1205.3005)."}, "notes": ["The bands, and so the gap, were made self-consistent with spin–orbit coupling, with no atom moved.", "The crystal has an inversion, which with time reversal keeps every level twofold, so no band's spins are split.", "The remaining notes are on the crystal's structure and ground state.", "The gap in r²SCAN is typically 20 to 30% too narrow, by our tests."], "values": {"r²SCAN_gap_without_the_coupling_eV": 2.25, "r²SCAN_gap_with_the_coupling_eV": 2.25, "valence_top_at": "Γ", "conduction_bottom_at": "Γ", "valence_spin_splitting_meV": 0, "valence_spin_splitting_coefficient_α_eV_Å": 0, "conduction_spin_splitting_meV": 0, "conduction_spin_splitting_coefficient_α_eV_Å": 0}, "measured": ["Measured: band gap 3.52 eV (powder, 295 K, diffuse reflectance)."], "structure": {"cell": {"a": 5.535, "c": 7.961}, "sites": [["Sr", "4d", 0, 0.5, 0.25], ["Ga", "2a", 0, 0, 0], ["Sb", "2b", 0, 0, 0.5], ["O", "4e", 0, 0, 0.2513], ["O", "8h", 0.2152, 0.2846, 0]], "relaxed_in": "r²SCAN", "starting_structure": "a calculated one from the Materials Project"}, "ground_state": {"method": "r²SCAN", "program": "dft", "energy_above_hull_meV_per_atom": 0, "magnetic_order": "none"}, "notes_on_the_results": {"notes": ["Without the coupling, neither edge is a threefold level that lies clear of the other bands, so no split-off energy is given."]}, "run_times": {"this_property": ["r²SCAN+SOC single point with band energies (10 atoms, 4×4×4 k-mesh, with a search for the band edges): 22 s on 16 vCPUs (AMD EPYC)."]}}